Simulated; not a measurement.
{"formula": "YMn6AlGe5", "space_group": "P-6m2", "property": "Bader charges", "method": {"name": "r²SCAN, with Bader's analysis of the density", "program": "our DFT code", "known_error": "In our tests on over 100 crystals, our DFT code's and VASP's mean charges of an element differed by 0.01 e in the median, and by about 0.3 e at most, in perchlorates, where our DFT code's match a calculation with all the electrons."}, "notes": ["Sites are numbered by element in the order of the structure's list, and are given only where an element's atoms differ by 0.05 e or more.", "A range is over the atoms of one site, which the magnetic order or its distortion makes unlike.", "A Bader charge is not an oxidation state: in a salt it's usually smaller, and in an alloy it also counts how the atoms share the space.", "Our own script averages the atoms' charges, and gives any maximum of the density on a bond between two like atoms of a non-metal or metalloid to those atoms.", "Electrons between the atoms, as in an electride, count as an atom's unless the density has a maximum there.", "The remaining notes are on the crystal's structure and ground state.", "A non-collinear magnetic order, of which none was calculated, may be lower.", "r²SCAN can give a metal moments that are too large, or that the real one lacks, and can choose the wrong order.", "r²SCAN's large moments on Mn made several metals' volumes over 5% too large in our tests."], "caution": "The crystal's structure or ground state is in some doubt; see the notes after the results.", "values": {"mean_charges_e": {"Y": 1.63, "Mn": 0.15, "Al": 0.91, "Ge": -0.69}, "charges_of_unlike_sites_e": {"Mn": {"from": 0.13, "to": 0.2}, "Ge1": -0.92, "Ge2": -0.93, "Ge3": -0.59, "Ge4": -0.52}, "mean_basin_volumes_Å3": {"Y": 14.3, "Mn": 12.9, "Al": 11.3, "Ge": 18.8}}, "structure": {"cell": {"a": 5.245, "c": 8.285}, "sites": [["Y", "1a", 0, 0, 0], ["Mn", "6n", 0.5008, 0.4992, 0.2489], ["Al", "1d", "1/3", "2/3", 0.5], ["Ge", "1c", "1/3", "2/3", 0], ["Ge", "1e", "2/3", "1/3", 0], ["Ge", "1f", "2/3", "1/3", 0.5], ["Ge", "2g", 0, 0, 0.3472]], "relaxed_in": "r²SCAN", "starting_structure": "a calculated one, made by putting other elements into a structure from the Materials Project or the Crystallography Open Database and relaxing it with the learned potential PET-OMat"}, "ground_state": {"method": "r²SCAN", "program": "our DFT code", "energy_above_hull_meV_per_atom": 49, "magnetic_order": "antiferromagnetic"}, "notes_on_the_results": {"notes": ["The remaining notes are on the crystal's structure and ground state.", "In its magnetic order, a distortion strains the crystal by up to 0.3% and shifts atoms by up to 0.09 Å, which is averaged out in the structure that is given."]}, "run_times": {"this_property": ["Our DFT code, r²SCAN single point with Bader charges (26 atoms, 300 k-points, spin-polarised): 2.0 min on 16 vCPUs (AMD EPYC)."]}}